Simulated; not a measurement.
{"formula": "C12H8Cl2FeN4", "space_group": "P2_1/c", "property": "effective masses", "method": {"name": "r²SCAN+rVV10 without spin–orbit coupling or phonons, as the bare bands' conductivity masses, averaged over each edge's carriers at 300 K", "program": "The DFT code and BoltzTraP2 26.3.1", "known_error": "We have no test on magnets or on bands as narrow as its electrons' and holes', whose masses depend strongly on the functional, and whose real carriers often hop as small polarons."}, "notes": ["A carrier's mass is the harmonic mean over directions.", "The distance to the next band is the least at one k-point, among the states within 0.1 eV of the edge.", "The moments are held in their order, which a real crystal may have lost at 300 K. Another order, even of nearly the same energy, can halve or double a heavy mass.", "Values are capped at 50 mₑ. A heavier mass is only rough, and the interpolation's noise can make it far too light.", "The remaining notes are on the crystal's structure and ground state.", "Without a U, the gap in r²SCAN+rVV10 of a compound with moments on an open d shell can be several times too narrow.", "r²SCAN+rVV10 can choose the wrong magnetic order, or give one to a crystal that really has none."], "caution": "Some of these results are doubtful; see the notes after them.", "structure": {"cell": {"a": 3.539, "b": 13.544, "c": 13.088, "beta": 101.47}, "sites": [["Fe", "2a", 0, 0, 0], ["C", "4e", 0.0255, 0.161, 0.3641], ["C", "4e", 0.0917, 0.2225, 0.0061], ["C", "4e", 0.1283, 0.1814, 0.4709], ["C", "4e", 0.1086, 0.7391, 0.2014], ["C", "4e", 0.1289, 0.6669, 0.6611], ["C", "4e", 0.2807, 0.1085, 0.5459], ["N", "4e", 0.0291, 0.6476, 0.5583], ["N", "4e", 0.4154, 0.0525, 0.6095], ["H", "4e", 0.0504, 0.0871, 0.3348], ["H", "4e", 0.17, 0.2048, 0.0883], ["H", "4e", 0.1983, 0.7268, 0.2844], ["H", "4e", 0.2274, 0.6046, 0.7112], ["Cl", "4e", 0.3976, 0.5428, 0.3737]], "relaxed_in": "r²SCAN+rVV10", "starting_structure": "a measured one from the Crystallography Open Database"}, "values": {"electron_mass_mₑ": 3.4, "electron_masses_by_direction_mₑ": {"along a": 1.6, "along b": 5.4, "normal to the ab plane": 13}, "electron_density_of_states_mass_mₑ": 4.6, "effective_density_of_conduction_states_at_300_K_per_cm3": 2.5e+20, "distance_to_the_next_conduction_band_of_its_spin_eV": 0.0, "hole_mass_mₑ": "over 50", "hole_masses_by_direction_mₑ": {"at 5° from a": "over 50", "along b": "over 50", "at 5° from the normal to the ab plane": "over 50"}, "hole_density_of_states_mass_mₑ": 21, "effective_density_of_valence_states_at_300_K_per_cm3": 2.4e+21, "distance_to_the_next_valence_band_of_its_spin_eV": 0.0}, "ground_state": {"method": "r²SCAN+rVV10", "program": "dft", "energy_above_hull_meV_per_atom": 283, "magnetic_order": "antiferromagnetic"}, "notes_on_the_results": {"notes": ["Holes: 240 mₑ at 5° from a, 250 along b and 1200 at 5° from the normal to the ab plane, with a harmonic mean of 330. Their density-of-states mass, with all bands and valleys, is 20.9 mₑ. At the edge's own wavevector, the next band of its spin lies 0.01 eV lower. Among the states within 0.1 eV of the edge, that vertical distance falls to zero.", "The gap of these bands, 0.97 eV, is well under HSE06's, 2.30, but HSE06 can overstate the gaps of such compounds, so either may be the nearer.", "The magnetic cell is twice as large as the crystal's primitive cell. That folds the bands, so the next band can be the same one, brought from another wavevector.", "The remaining notes are on the crystal's structure and ground state.", "Its volume ends 6% smaller than in the measured structure from which it began. The calculation leaves out thermal and zero-point expansion.", "An atom of Fe has a shortest bond of 2.14 Å, against 2.28 in the starting structure."]}, "run_times": {"this_property": ["r²SCAN+rVV10 single point with band energies, 6 runs (108 atoms, 45 k-points, spin-polarised): from 82 s (bands at 1 k-point) to 11 min (bands at 320 k-points) on 16 vCPUs (AMD EPYC), summing to 37 min.", "BoltzTraP2, band interpolation and Boltzmann transport (108 atoms, 22 bands, 293 irreducible k-points): 4 s on 4 vCPUs (Intel Xeon).", "Together these used 10 vCPU-hours."]}}